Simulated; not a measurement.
{"property": "formation energy and charge levels of a defect in a 2D semiconductor or insulator", "host": "monolayer GeS (puckered)", "formula": "GeS", "defect": "Sn on a site of Ge", "symbol": "Sn_Ge", "series": ["Atoms on a site of Ge, in monolayer GeS, with what is put in changing", "Monolayers with Sn on the site of a cation, with the host changing"], "method": "Plane-wave PAW DFT in our DFT code, on a free-standing monolayer that repeats only in its plane, with no symmetry and no vibrations. r²SCAN+rVV10 made 79 rough relaxations in a cell of 48 sites at one k-point, from different sites, remade bonds, random moves and net spins, and from the lowest neutral shapes among 120 relaxations in the learned potential PET-MAD and in another. r²SCAN+rVV10 relaxed the lowest few at each charge in the main cell of 100 sites at Γ, and HSE06, which has no dispersion here, relaxed the lowest few of those, and each charge's shape at the next. r²SCAN+rVV10 also tried HSE06's lowest. rev-vdW-DF2 relaxed only r²SCAN+rVV10's lowest, or failing that HSE06's. Each of these three functionals has its own lattice, which is held. Forces were brought under 0.025 eV/Å. The charges from −2 to +2 were tried. The screened hybrid is a single point on HSE06's structure. It is r²SCAN with a share of exact exchange that follows the sheet's calculated screening, from 12% at short range to 100% at long range. Spin–orbit coupling is only in the values that name it, which are single points with any moment along the normal. Each listed charge's lowest state in the main cell was tested by our DFT code's search for lower electronic states. A charged cell is corrected to a lone defect by our own form of the dielectric-slab correction (after Komsa and others, Phys. Rev. X 4, 031044), with r²SCAN+rVV10's static polarisabilities and the far atoms' potentials.", "lab_check_and_known_error": "This kind missed its lab check for levels, sites and ionisation energies, and passed it for the type of doping. The levels were measured by tunnelling in Mo and W dichalcogenides on substrates, while these sheets are free, and are themselves uncertain by 0.1 to 0.35 eV. With spin–orbit shifts added, HSE06's one-electron levels missed 21 measured depths by 0.30 eV on average (14% of the gap, against a mark of 10%), mostly by being shallower, and ordered 87% of clearly different pairs rightly. Its charge transition levels missed 12 by 0.29 eV (15%), the screened hybrid's by 0.27 (14%), and both ordered only 55% rightly. HSE06 had the measured type of doping in 24 of 26 cases, and the site, shape or spin in 10 of 14, some of them measured on thicker crystals, and two hosts' ionisation energies missed by 3% on average. Before doubtful measurements were set aside those were 25 of 29, 10 of 15 and, for three hosts, 6%. No formation energy was checked against a measurement. In r²SCAN+rVV10, and mostly in Mo and W dichalcogenides, a cell about twice as large moved formation energies and levels by 0.02 eV on average (under 1% of the mean energy or gap), though a shallow carrier's can move by 0.2. In that functional VASP repeated 49 formation energies to 0.02 eV on average (0.7% of their mean size), and 99 levels to under 0.01 eV (0.3% of the gap). In 59 cases from across this kind, a search with three times the starts found an HSE06 state that was over 0.1 eV lower (4% of a typical gap) at 10 of 195 charges, by up to 0.85 eV, though at none in a Mo or W dichalcogenide.", "definitions": "A defect counts as named while its guests stay near their sites and no other atom leaves its own by most of a bond. Other defects of the same atoms, such as swaps, weren't searched in full. Charge transition levels are thermodynamic, between the lowest shapes and spins found at each charge, and include the weakly screened energy of charging a sheet in vacuum. Of the band gaps, only the screened hybrid's and G₀W₀'s have that energy too, so a level just beyond another method's edge (a negative depth) can be inside a free sheet's gap. The screened hybrid's depths can be a few tenths of an eV too large, as its gap is mostly wider than G₀W₀'s and lacks spin–orbit coupling. A substrate or a dielectric would narrow the gap, and make donors and acceptors shallower. A carrier spreads over the cell if its mean weight on the outer half of the atoms is over 60% of that on all. A charge that is only such a carrier isn't counted, and a method that doesn't hold a charge has no value for its levels. A defect that is positive at mid-gap acts as a donor, and one that is negative as an acceptor, while a neutral one may still be a deep trap. There two charges are given where a level lies within 0.1 eV, and a neutral defect's spread carrier counts as given up. The screening length is 2π times the in-plane polarisability. One-electron levels are Kohn–Sham eigenvalues above that method's valence band, aligned by the far atoms with no charge correction. They're among the ten bands on either side of the last filled one, less those that spread over the cell. Without spin or spin–orbit coupling each holds two electrons. HSE06's solid reservoirs have r²SCAN+rVV10's cells, which are scaled to its own minimum unless they hold layers, chains or molecules. In a limit that is rich in one of the host's elements, the monolayer sets the other's, and no further compound is considered. A method in which the monolayer is unstable against its elements has no such limits. Heights count from the bent sheet, and nearest atoms are in Å from the defect's middle, with z along the normal. Moments are Hirshfeld's. A small v is a vacancy.", "notes": ["Sn_Ge(-2) is counted, in r²SCAN+rVV10 and the runs that start from it, with another shape. There: One Sn lies 0.35 Å outwards and 0.36 Å sideways from a site of Ge, with 2 S at 2.61 and 2.72 Å and 1 Ge at 2.80 Å. From it, that site's other neighbours are 1 S at 3.03 Å. Of the host's atoms, these have drawn apart: Ge–S from 2.41 to 3.15 Å. The sheet bends by 0.3 Å across the cell.", "At the charge +2, r²SCAN+rVV10 didn't hold a further hole at the defect.", "At the charge +1, r²SCAN+rVV10 didn't hold a further hole at the defect.", "In the screened hybrid the charge -1 is stable over less than 0.15 eV, which is within the method's error."], "host_values": {"lattice_constants_Å": {"HSE06": [3.543, 4.653], "r²SCAN+rVV10": [3.533, 4.606], "rev-vdW-DF2": [3.67, 4.376]}, "bonds_in_HSE06_Å": {"Ge–S": [2.4, 2.41]}, "band_gap_eV": {"HSE06": 2.46, "screened hybrid": 3.46, "r²SCAN+rVV10": 1.98, "rev-vdW-DF2": 1.65, "r²SCAN+rVV10 with spin–orbit coupling": 1.96, "G₀W₀ from r²SCAN, on HSE06's structure": 3.44}, "valence_band_from_the_vacuum_eV": {"HSE06": -5.59, "screened hybrid": -6.14, "r²SCAN+rVV10": -5.34, "rev-vdW-DF2": -5.16, "r²SCAN+rVV10 with spin–orbit coupling": -5.34}, "static_screening_length_in_r²SCAN+rVV10_Å": 34.8, "carriers_trapped_by_the_perfect_sheet": {"about": "In the same cells and methods, the sheet with no defect was searched for a pair of holes or of electrons that traps itself, from joined atoms and broken bonds, and in HSE06 for a single carrier, from a few distortions. A positive depth means that they are lower trapped than in the band, and a negative one that the state is metastable. No barrier to trapping was calculated, and none of this was checked against a measurement.", "states": [{"carriers": "an electron", "structure_in_HSE06": "No bond is made or broken. The sheet bends by 0.1 Å across the cell. The largest moment is 0.28 μB, on Ge.", "transition": "(0/-1)", "below_the_conduction_band_eV": {"HSE06": -0.33, "screened hybrid": 0.19}}, {"carriers": "two electrons", "structure_in_HSE06": "One S lies 0.87 Å outwards and 0.64 Å sideways from a site of S, with 2 Ge at 2.31 Å. From it, that site's other neighbours are 1 Ge at 3.06 Å. Of the host's atoms, these have drawn apart: Ge–S from 2.41 to 3.12 Å and Ge–S from 2.41 to 3.13 Å. The sheet bends by 0.4 Å across the cell.", "transition": "(0/-2)", "below_the_conduction_band_eV": {"HSE06": -0.29, "screened hybrid": 0.2, "r²SCAN+rVV10": -0.5}}, {"carriers": "a hole", "structure_in_HSE06": "No bond is made or broken. The sheet bends by 0.2 Å across the cell. The largest moment is 0.40 μB, on Ge.", "transition": "(+1/0)", "above_the_valence_band_eV": {"HSE06": -0.45, "screened hybrid": 0.01}}, {"carriers": "two holes", "structure_in_HSE06": "One S lies 0.40 Å outwards and 1.13 Å sideways from a site of S, with 3 Ge at 2.27, 2.50 and 2.58 Å. From it, that site's other neighbours are 1 Ge at 4.03 Å. The sheet bends by 0.5 Å across the cell.", "transition": "(+2/0)", "above_the_valence_band_eV": {"HSE06": -0.61, "screened hybrid": -0.24, "r²SCAN+rVV10": -0.97}}]}, "formation_energy_eV_per_formula_unit": {"HSE06": -0.44, "r²SCAN+rVV10": -0.32, "rev-vdW-DF2": -0.46}}, "formation_energy_when_neutral_eV": {"from α-Sn and diamond-structure Ge": {"HSE06": -0.33, "r²SCAN+rVV10": -0.39, "rev-vdW-DF2": -0.33}, "on the two limits": "They are lower bounds, since a guest's own compounds with the host's elements may form first, which can raise them by several eV.", "Ge-rich, with Sn from α-Sn": {"HSE06": -0.33, "r²SCAN+rVV10": -0.39, "rev-vdW-DF2": -0.33}, "S-rich, with Sn from α-Sn": {"HSE06": -0.77, "r²SCAN+rVV10": -0.72, "rev-vdW-DF2": -0.79}}, "charge_with_the_Fermi_level_at_mid_gap": {"HSE06": "0", "screened hybrid": "0", "r²SCAN+rVV10": "0", "rev-vdW-DF2": "0"}, "charges_stable_within_the_gap": {"HSE06": [0], "screened hybrid": [0, -1]}, "charge_transition_levels": [{"transition": "(0/-1)", "from_the_vacuum_eV": {"HSE06": -2.9, "screened hybrid": -2.93}, "above_the_valence_band_eV": {"HSE06": 2.69, "screened hybrid": 3.21}, "below_the_conduction_band_eV": {"HSE06": -0.24, "screened hybrid": 0.25}, "notes_on_the_results": {"caution": ["In HSE06 and the screened hybrid the perfect sheet's own level for trapped electrons is deeper than this one or within 0.2 eV of it, so in this step the defect holds them little better, if at all."]}}, {"transition": "(-1/-2)", "from_the_vacuum_eV": {"HSE06": -2.6, "screened hybrid": -2.63}, "above_the_valence_band_eV": {"HSE06": 2.99, "screened hybrid": 3.51}, "below_the_conduction_band_eV": {"HSE06": -0.54, "screened hybrid": -0.05}, "notes_on_the_results": {"caution": ["In HSE06 and the screened hybrid the perfect sheet's own level for trapped electrons is deeper than this one or within 0.2 eV of it, so in this step the defect holds them little better, if at all. At the charge -2, r²SCAN+rVV10 has another shape or spin than HSE06, and rev-vdW-DF2 starts from that."]}}], "agreement_of_the_methods": "HSE06, r²SCAN+rVV10 and rev-vdW-DF2 agree on the sign of the formation energy from the elements, and span 0.06 eV, or 15% of the largest. HSE06, screened hybrid, r²SCAN+rVV10 and rev-vdW-DF2 agree on its charge at mid-gap. From the vacuum, the 2 functionals' (0/-1) levels span 0.03 eV, or 1% of HSE06's gap. From the vacuum, the 2 functionals' (-1/-2) levels span 0.03 eV, or 1% of HSE06's gap.", "states": [{"charge": 0, "method": "HSE06", "net_spin_μB": 0, "structure": "One Sn lies 0.22 Å outwards and 0.10 Å sideways from a site of Ge, with 3 S at 2.60 Å.", "Bader_charges_e": ["Sn +1.05"], "one_electron_levels_in_the_gap_eV": {"HSE06": [], "r²SCAN+rVV10 with spin–orbit coupling": []}, "nearest_atoms": ["Sn 0.00 0.00 1.58", "S 0.00 0.66 -0.93", "S -1.86 -1.76 1.12", "S 1.86 -1.75 1.12", "S -1.78 2.98 1.02", "S 1.78 2.98 1.01", "Ge -3.61 -0.13 1.36", "Ge 3.60 -0.12 1.35"]}, {"charge": -1, "method": "HSE06", "net_spin_μB": 1, "structure": "One Sn lies 0.26 Å outwards and 0.25 Å sideways from a site of Ge, with 3 S at 2.59, 2.66 and 2.82 Å. The sheet bends by 0.2 Å across the cell.", "largest_moments_μB": ["Sn 0.25", "Ge 0.22", "S 0.06", "S 0.05"], "Bader_charges_e": ["Sn +0.87"], "one_electron_levels_in_the_gap_eV": {"HSE06": ["1.76: up, filled, 44% on Ge, 34% on S, 22% on Sn"]}, "charge_correction_eV": 0.64, "nearest_atoms": ["Sn 0.00 0.00 1.66", "S -0.20 0.68 -0.84", "S -2.02 -1.87 1.06", "S 1.62 -2.05 1.16", "Ge 3.11 -0.17 1.49", "S 1.54 3.03 1.08", "Ge -3.73 -0.28 1.39", "S -1.99 2.98 1.11"], "next_states_found": [{"higher_by_eV": {"HSE06": 0.1}, "net_spin_μB": 1, "structure": "One Sn lies 0.23 Å outwards and 0.06 Å sideways from a site of Ge, with 3 S at 2.57 and 2.60 (×2) Å. The sheet bends by 0.2 Å across the cell."}]}, {"charge": -2, "method": "HSE06", "net_spin_μB": 0, "structure": "One Sn lies 0.06 Å outwards and 0.21 Å sideways from a site of Ge, with 3 S at 2.54 and 2.63 (×2) Å. Of the host's atoms, these have drawn together: Ge–Ge from 3.54 to 2.57 Å. Of the host's atoms, these have drawn apart: Ge–S from 2.41 to 3.34 Å (×2). The sheet bends by 0.5 Å across the cell.", "Bader_charges_e": ["Sn +1.03"], "one_electron_levels_in_the_gap_eV": {"HSE06": ["0.04: filled, 58% on S, 42% on Ge", "0.15: filled, 60% on S, 40% on Ge", "1.40: filled, 75% on Ge, 24% on S"], "r²SCAN+rVV10 with spin–orbit coupling": ["1.45 (×2): filled"]}, "charge_correction_eV": 2.62, "nearest_atoms": ["Sn 0.00 0.00 1.22", "S -1.83 -1.89 1.12", "S 1.83 -1.89 1.12", "S 0.00 0.22 -1.32", "S -1.67 2.92 0.47", "S 1.67 2.92 0.47", "Ge 3.66 -0.30 1.24", "Ge -3.66 -0.30 1.24"], "next_states_found": [{"higher_by_eV": {"HSE06": 0.01}, "net_spin_μB": 0, "structure": "One Sn lies 0.40 Å outwards and 0.42 Å sideways from a site of Ge, with 2 S at 2.62 and 2.70 Å and 1 Ge at 2.77 Å. From it, that site's other neighbours are 1 S at 3.23 Å. Of the host's atoms, these have drawn apart: Ge–S from 2.41 to 3.26 Å. The sheet bends by 0.5 Å across the cell."}]}], "run_times": ["r²SCAN+rVV10 single point in our DFT code (48 atoms): 17 s on 4 vCPUs (AMD EPYC).", "r²SCAN+rVV10 rough relaxations of the search, up to eight in turn, in our DFT code, 20 runs (48 atoms): 38 to 1,846 s each on 4 vCPUs (AMD EPYC, Intel Xeon).", "relaxations with a learned potential, and not DFT (48 atoms): 2 s on one shared H100.", "relaxations with the learned potential PET-MAD, and not DFT (48 atoms): 64 s on 16 vCPUs (AMD EPYC).", "r²SCAN+rVV10 single point in our DFT code, 4 runs (100 atoms): 23 to 55 s each on 16 vCPUs (AMD EPYC, Intel Xeon).", "r²SCAN+rVV10 relaxation in our DFT code, 12 runs (100 atoms): 65 to 416 s each on 16 vCPUs (AMD EPYC 9755, Intel Xeon).", "HSE06 single point in our DFT code (100 atoms): 12 s on one H200.", "HSE06 relaxation in our DFT code (100 atoms): 16 s on one H200.", "HSE06 relaxation in our DFT code, 4 runs (100 atoms): 421 to 634 s each on 16 vCPUs (Intel Xeon).", "HSE06 relaxation in our DFT code, 3 runs (100 atoms): 16 to 24 s each on one H100.", "HSE06 search for a lower electronic state in our DFT code (100 atoms): 26 s on one H200.", "r²SCAN+rVV10 search for a lower electronic state in our DFT code, 3 runs (100 atoms): 103 to 216 s each on 16 vCPUs (AMD EPYC, Intel Xeon).", "screened hybrid single point in our DFT code (100 atoms): 23 s on one H200.", "screened hybrid single point with a search for a lower electronic state in our DFT code (100 atoms): 36 s on one H200.", "rev-vdW-DF2 single point in our DFT code (100 atoms): 49 s on 16 vCPUs (Intel Xeon).", "rev-vdW-DF2 relaxation with a search for a lower electronic state in our DFT code, 3 runs (100 atoms): 60 to 267 s each on 16 vCPUs (Intel Xeon).", "r²SCAN+rVV10 spin–orbit single point in our DFT code (100 atoms): 9 s on one H200.", "r²SCAN+rVV10 spin–orbit single point with a search for a lower electronic state in our DFT code (100 atoms): 15 s on one H200.", "HSE06 search for a lower electronic state in our DFT code (100 atoms): 27 s on one H100.", "screened hybrid single point with a search for a lower electronic state in our DFT code (100 atoms): 75 s on one H100.", "HSE06 search for a lower electronic state in our DFT code, 2 runs (100 atoms): 1,751 to 2,052 s each on 16 vCPUs (Intel Xeon).", "screened hybrid single point with a search for a lower electronic state in our DFT code (100 atoms): 934 s on 32 vCPUs (AMD EPYC).", "r²SCAN+rVV10 spin–orbit single point with a search for a lower electronic state in our DFT code (100 atoms): 318 s on 32 vCPUs (Intel Xeon)."]}